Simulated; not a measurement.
{"formula": "Cu2HgO4", "space_group": "I4_1/a", "property": "large polarons", "method": {"name": "r²SCAN, by Fröhlich's model and Feynman's solution of it, from the band masses, the Born charges and the vibrations at Γ", "program": "dft", "known_error": "In our tests on six simple semiconductors and halides, the electrons' coupling lay within 20% of the value that follows from measurements in five (listed by Devreese, arXiv:cond-mat/0004497) and was half of it in CuCl (whose measured phonon we took from memory), and holes, edges of d or f bands and compounds of Pb, Bi or Po weren't tested."}, "notes": ["Spin–orbit coupling is left out. Where an edge is made of the levels of Hg, other than s levels, it can change that carrier's mass severalfold, and the other values change with the mass.", "Masses are in electron masses, at the polar phonons' energy from each band edge, and α is the Fröhlich coupling. The model leaves out short-range forces, which can trap a carrier whatever its α.", "Here k is in the reciprocal vectors of the cell that is given."], "caution": "Some of these results are doubtful; see the notes after them.", "values": {"electron_frohlich_coupling": 0.65, "electron_polaron_binding_meV": 19, "electron_polaron_mass_m_e": 1.4, "hole_frohlich_coupling": 1.16, "hole_polaron_binding_meV": 34, "hole_polaron_mass_m_e": 3.9, "mean_longitudinal_polar_phonon_meV": 29}, "structure": {"origin_choice": 2, "cell": {"a": 5.762, "c": 9.348}, "sites": [["Cu", "8c", 0, 0, 0], ["Hg", "4b", 0, 0.25, 0.625], ["O", "16f", 0.1367, 0.0211, 0.824]], "relaxed_in": "r²SCAN", "starting_structure": "a calculated one, made by putting other elements into a structure from the Materials Project or the Crystallography Open Database and relaxing it with the learned potential PET-OMat"}, "ground_state": {"method": "r²SCAN", "program": "dft", "energy_above_hull_meV_per_atom": 0, "magnetic_order": "none"}, "notes_on_the_results": {"notes": ["ε∞ is 11.13 and ε₀ is 15.9, and 1/ε∞ − 1/ε₀, as a mean over directions, is 0.0280. The longitudinal polar modes that screen most lie between 15 and 85 meV. One mean stands for them only roughly.", "Electrons, at a point near k = (0, 0, 0.5): the conductivity mass is 1.2, and α uses ⟨√m⟩² = 1.0. Summed over the polar modes, α is 0.65, and with a mean phonon of 29 meV the length √(ħ/2mω) is 11.3 Å. The polaron is bound by 18.9 meV, and its mass is 1.4.", "Holes, at Γ: the conductivity mass is 3.2, and α uses ⟨√m⟩² = 3.1. Summed over the polar modes, α is 1.16, and with a mean phonon of 29 meV the length √(ħ/2mω) is 6.6 Å. The polaron is bound by 34.0 meV, and its mass is 3.9.", "Each band within 0.12 eV of an edge is calculated out to 0.4 Å⁻¹ from it, and interpolated smoothly between the calculated directions. The conductivity mass is from the carriers' mean squared speed in those bands, by Boltzmann's weights. Their kT is set to two fifths of the phonons' energy, so that a parabolic band's current would be carried at that energy.", "For the coupling and the range of masses, a band is taken as a parabola in each direction, which understates α and the polaron's mass where it flattens further out. Where it doesn't reach the phonons' energy, the parabola is fitted where it comes nearest to that, and is rough. In the coupling, a split-off band counts by its Boltzmann factor at 300 K, or is left out if it's over 0.04 eV away and flat in some direction. A polaron's mass is the conductivity mass times the factor that Feynman's whole solution gives for the ellipsoid that best fits its band.", "With so narrow a calculated gap, ε∞ and a light band's mass can be far off, and the polarons' values with them.", "The remaining notes are on the crystal's structure and ground state.", "Learned potentials relaxed some other structures of this formula and put them higher, and DFT didn't calculate them, so one may still be lower.", "In r²SCAN, a gap as narrow as this crystal's is often half the real one, or less."]}, "run_times": {"this_property": ["r²SCAN DFPT Γ-point phonons, permittivity and Born charges with their ground state (14 atoms, 245 k-points, further k-points of its own for the field's response): 63 s on 16 vCPUs (AMD EPYC).", "r²SCAN single point with band energies (14 atoms, 144 k-points, bands at 98 k-points): 7 s on 16 vCPUs (AMD EPYC).", "r²SCAN single point with band energies (14 atoms, 144 k-points, bands at 49 k-points): 13 s on 4 vCPUs (AMD EPYC).", "Together these used 20 vCPU-minutes."]}}